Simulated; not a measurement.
{"series": "Guests in place of Ru at the coincidence interface of RuAl(110) with Ta-terminated WC-type TaN(0001)", "what_changes": "the guest", "about": "These values are gathered from the members' own records, and the series may have further members that aren't given here. A pair of members is compared in the methods that have both. The methods disagree on it if two put it in opposite orders, each by more than any stated margin, and it's otherwise too close to tell if one is within that margin. Signs are counted likewise. A percentage is null where the mean size is within the margin. Agreement between methods doesn't show that they're right.", "quantities": [{"quantity": "segregation energy, in eV: the guest's lowest form at the interface less its lowest in the bulk, so negative where it's bound", "methods_and_checks": [{"for": ["Al in place of Ru", "Si in place of Ru", "P in place of Ru"], "about": "r²SCAN relaxations, from a learned potential's search, with the other methods as single points on those structures, scaled to their own lattices. They're at 0 K, with one guest in a small periodic cell. A guest is kept to its named sort of site, in the bulk too, though it may prefer another. In our tests on 6 cases at interfaces, twice the area moved the lowest segregation energy by 0.04 eV on average (8% of the mean size, and at most 0.11 eV), and the change in the work of separation by 0.07 eV on average (8% of the mean size, and at most 0.18 eV). Harder searches on other potentials found a form over 0.05 eV lower, in the bulk or at the interface, in none of 20 random cases, and on the faces in 4 of 20. None of those tests had a compound wire or SiO2. The perfect crystal's energy, from which a segregation energy counts, is corrected to a cell of 432 sites, by r²SCAN's change there, in every method. Too few measurements could be compared to pass or fail our segregation energies at interfaces. Against the only one, a loosely measured enthalpy at Al's interface with Al₂O₃, r²SCAN bound the guest too weakly, by 57% of the measured size."}, {"for": ["S in place of Ru", "Cl in place of Ru", "Ti in place of Ru", "Ni in place of Ru", "Cu in place of Ru", "Mo in place of Ru", "W in place of Ru"], "about": "r²SCAN relaxations, from a learned potential's search, with the other methods as single points on those structures, scaled to their own lattices. They're at 0 K, with one guest in a small periodic cell. A guest is kept to its named sort of site, in the bulk too, though it may prefer another. In our tests on 6 cases at interfaces, twice the area moved the lowest segregation energy by 0.04 eV on average (8% of the mean size, and at most 0.11 eV), and the change in the work of separation by 0.07 eV on average (8% of the mean size, and at most 0.18 eV). Harder searches on other potentials found a form over 0.05 eV lower, in the bulk or at the interface, in none of 20 random cases, and on the faces in 4 of 20. None of those tests had a compound wire or SiO2. Too few measurements could be compared to pass or fail our segregation energies at interfaces. Against the only one, a loosely measured enthalpy at Al's interface with Al₂O₃, r²SCAN bound the guest too weakly, by 57% of the measured size."}, {"for": ["Mn in place of Ru", "Co in place of Ru"], "about": "r²SCAN relaxations, from a learned potential's search, with the other methods as single points on those structures, scaled to their own lattices. They're at 0 K, with one guest in a small periodic cell. A guest is kept to its named sort of site, in the bulk too, though it may prefer another. In our tests on 6 cases at interfaces, twice the area moved the lowest segregation energy by 0.04 eV on average (8% of the mean size, and at most 0.11 eV), and the change in the work of separation by 0.07 eV on average (8% of the mean size, and at most 0.18 eV). Harder searches on other potentials found a form over 0.05 eV lower, in the bulk or at the interface, in none of 20 random cases, and on the faces in 4 of 20. None of those tests had a compound wire or SiO2. Too few measurements could be compared to pass or fail our segregation energies at interfaces. Against the only one, a loosely measured enthalpy at Al's interface with Al₂O₃, r²SCAN bound the guest too weakly, by 57% of the measured size."}], "members": [{"member": "Al in place of Ru", "r²SCAN": 0.22, "PBEsol": 0.11, "RPBE": 0.16}, {"member": "Si in place of Ru", "note": "A form at the interface that relaxed about 0.5 eV lower isn't counted, since in it the guest or a host's atom moved to the other element's site.", "r²SCAN": -0.05, "PBEsol": -0.27, "RPBE": -0.22}, {"member": "P in place of Ru", "note": "A form at the interface that relaxed about 0.5 eV lower isn't counted, since in it the guest or a host's atom moved to the other element's site.", "r²SCAN": -0.79, "PBEsol": -0.94, "RPBE": -0.92}, {"member": "S in place of Ru", "r²SCAN": -1.39, "PBEsol": -1.46, "RPBE": -1.36}, {"member": "Cl in place of Ru", "r²SCAN": -0.52, "PBEsol": -0.77, "RPBE": -0.56}, {"member": "Ti in place of Ru", "r²SCAN": 0.08, "PBEsol": -0.01, "RPBE": 0.03}, {"member": "Mn in place of Ru", "r²SCAN": 0.12, "PBEsol": 0.07, "RPBE": 0.09}, {"member": "Co in place of Ru", "r²SCAN": -0.04, "PBEsol": -0.05, "RPBE": -0.03}, {"member": "Ni in place of Ru", "r²SCAN": 0.03, "PBEsol": 0.0, "RPBE": 0.02}, {"member": "Cu in place of Ru", "r²SCAN": 0.08, "PBEsol": 0.03, "RPBE": 0.05}, {"member": "Mo in place of Ru", "r²SCAN": -0.05, "PBEsol": -0.16, "RPBE": -0.12}, {"member": "W in place of Ru", "r²SCAN": 0.03, "PBEsol": -0.11, "RPBE": -0.07}], "agreement": {"margin": 0.05, "PBEsol against r²SCAN": {"on_each_member's_sign": {"agree": 5, "disagree": 0, "too_close_to_tell": 7}, "on_each_pair's_order": {"agree": 50, "disagree": 1, "too_close_to_tell": 15}, "mean_difference": -0.107, "mean_absolute_difference_as_percent_of_the_mean_size": 37.6, "mean_absolute_difference_in_changes_between_members_as_percent_of_their_mean_size": 18.2}, "RPBE against r²SCAN": {"on_each_member's_sign": {"agree": 5, "disagree": 0, "too_close_to_tell": 7}, "on_each_pair's_order": {"agree": 52, "disagree": 0, "too_close_to_tell": 14}, "mean_difference": -0.0542, "mean_absolute_difference_as_percent_of_the_mean_size": 21.5, "mean_absolute_difference_in_changes_between_members_as_percent_of_their_mean_size": 14.1}}}, {"quantity": "change in the ideal work of separation, in eV for each guest, when the interface is parted into two free faces, with the guest on the face of the wire", "methods_and_checks": [{"for": ["Al in place of Ru", "Si in place of Ru", "P in place of Ru", "S in place of Ru", "Cl in place of Ru", "Ti in place of Ru", "Cu in place of Ru", "Mo in place of Ru", "W in place of Ru"], "about": "r²SCAN relaxations, from a learned potential's search, with the other methods as single points on those structures, scaled to their own lattices. They're at 0 K, with one guest in a small periodic cell. A guest is kept to its named sort of site, in the bulk too, though it may prefer another. In our tests on 6 cases at interfaces, twice the area moved the lowest segregation energy by 0.04 eV on average (8% of the mean size, and at most 0.11 eV), and the change in the work of separation by 0.07 eV on average (8% of the mean size, and at most 0.18 eV). Harder searches on other potentials found a form over 0.05 eV lower, in the bulk or at the interface, in none of 20 random cases, and on the faces in 4 of 20. None of those tests had a compound wire or SiO2. This sort missed its lab check, of the sign of a guest's effect on adhesion. With the guest in the lowest form that counted on either face, r²SCAN (in some cases r²SCAN+rVV10) had the right sign in 12 of 13 cases where it lowers a measured adhesion, and in 6 of 11 where it raises one (3 of 11 before we found values on oxides' faces unsound, and stopped counting them). With the guest kept on the wire's face those were 9 of 13 and 9 of 11. Most of the measurements are loose, and a bare face can be far more reactive than a real one."}, {"for": ["Mn in place of Ru", "Co in place of Ru"], "about": "r²SCAN relaxations, from a learned potential's search, with the other methods as single points on those structures, scaled to their own lattices. They're at 0 K, with one guest in a small periodic cell. A guest is kept to its named sort of site, in the bulk too, though it may prefer another. In our tests on 6 cases at interfaces, twice the area moved the lowest segregation energy by 0.04 eV on average (8% of the mean size, and at most 0.11 eV), and the change in the work of separation by 0.07 eV on average (8% of the mean size, and at most 0.18 eV). Harder searches on other potentials found a form over 0.05 eV lower, in the bulk or at the interface, in none of 20 random cases, and on the faces in 4 of 20. None of those tests had a compound wire or SiO2. This sort missed its lab check, of the sign of a guest's effect on adhesion. With the guest in the lowest form that counted on either face, r²SCAN (in some cases r²SCAN+rVV10) had the right sign in 12 of 13 cases where it lowers a measured adhesion, and in 6 of 11 where it raises one (3 of 11 before we found values on oxides' faces unsound, and stopped counting them). With the guest kept on the wire's face those were 9 of 13 and 9 of 11. Most of the measurements are loose, and a bare face can be far more reactive than a real one."}], "members": [{"member": "Al in place of Ru", "note": "In r²SCAN, on the faces, the cell without the guest is magnetic, which may be an artefact. The clean RuAl parts more easily within itself, so this isn't where the joint would break, and its own atoms may also gain by staying on the other face.", "r²SCAN": -1.25, "PBEsol": -1.3, "RPBE": -1.15}, {"member": "Si in place of Ru", "note": "A form at the interface that relaxed about 0.5 eV lower isn't counted, since in it the guest or a host's atom moved to the other element's site. In r²SCAN, on the faces, the cell without the guest is magnetic, which may be an artefact. The clean RuAl parts more easily within itself, so this isn't where the joint would break, and its own atoms may also gain by staying on the other face.", "r²SCAN": -1.44, "PBEsol": -1.29, "RPBE": -1.18}, {"member": "P in place of Ru", "note": "A form at the interface that relaxed about 0.5 eV lower isn't counted, since in it the guest or a host's atom moved to the other element's site. In r²SCAN, on the faces, the program questioned a state or an energy (lower_state_not_reached). In r²SCAN, on the faces, the cell without the guest is magnetic, which may be an artefact. The clean RuAl parts more easily within itself, so this isn't where the joint would break, and its own atoms may also gain by staying on the other face.", "r²SCAN": -1.27, "PBEsol": -1.1, "RPBE": -0.96}, {"member": "S in place of Ru", "note": "In r²SCAN, on the faces, the cell without the guest is magnetic, which may be an artefact. The clean RuAl parts more easily within itself, so this isn't where the joint would break, and its own atoms may also gain by staying on the other face.", "r²SCAN": -1.43, "PBEsol": -1.19, "RPBE": -1.36}, {"member": "Cl in place of Ru", "note": "In r²SCAN, on the faces, the cell without the guest is magnetic, which may be an artefact. The clean RuAl parts more easily within itself, so this isn't where the joint would break, and its own atoms may also gain by staying on the other face.", "r²SCAN": -4.14, "PBEsol": -3.62, "RPBE": -3.93}, {"member": "Ti in place of Ru", "note": "In r²SCAN, on the faces, the program questioned a state or an energy (lower_state_not_reached). In r²SCAN, on the faces, the cell without the guest is magnetic, which may be an artefact. The clean RuAl parts more easily within itself, so this isn't where the joint would break, and its own atoms may also gain by staying on the other face.", "r²SCAN": -0.99, "PBEsol": -0.97, "RPBE": -0.88}, {"member": "Mn in place of Ru", "note": "In r²SCAN, on the faces, the cell without the guest is magnetic, which may be an artefact. The clean RuAl parts more easily within itself, so this isn't where the joint would break, and its own atoms may also gain by staying on the other face.", "r²SCAN": -0.66, "PBEsol": -0.44, "RPBE": -0.47}, {"member": "Co in place of Ru", "note": "In r²SCAN, on the faces, the program questioned a state or an energy (lower_state_not_reached). In r²SCAN, on the faces, the cell without the guest is magnetic, which may be an artefact. The clean RuAl parts more easily within itself, so this isn't where the joint would break, and its own atoms may also gain by staying on the other face.", "r²SCAN": -0.27, "PBEsol": 0.02, "RPBE": 0.0}, {"member": "Cu in place of Ru", "note": "In r²SCAN, on the faces, the program questioned a state or an energy (lower_state_not_reached). In r²SCAN, on the faces, the cell without the guest is magnetic, which may be an artefact. The clean RuAl parts more easily within itself, so this isn't where the joint would break, and its own atoms may also gain by staying on the other face.", "r²SCAN": -0.61, "PBEsol": -0.67, "RPBE": -0.61}, {"member": "Mo in place of Ru", "note": "In r²SCAN, on the faces, the program questioned a state or an energy (lower_state_not_reached). In r²SCAN, on the faces, the cell without the guest is magnetic, which may be an artefact. In r²SCAN, on the faces, the program questioned a state or an energy (lower_energy_magnetic_state). The clean RuAl parts more easily within itself, so this isn't where the joint would break, and its own atoms may also gain by staying on the other face.", "r²SCAN": -0.89, "PBEsol": -0.79, "RPBE": -0.74}, {"member": "W in place of Ru", "note": "In r²SCAN, on the faces, the cell without the guest is magnetic, which may be an artefact. The clean RuAl parts more easily within itself, so this isn't where the joint would break, and its own atoms may also gain by staying on the other face.", "r²SCAN": -1.01, "PBEsol": -0.9, "RPBE": -0.85}], "agreement": {"margin": 0.05, "PBEsol against r²SCAN": {"on_each_member's_sign": {"agree": 10, "disagree": 0, "too_close_to_tell": 1}, "on_each_pair's_order": {"agree": 49, "disagree": 1, "too_close_to_tell": 5}, "mean_difference": 0.155, "mean_absolute_difference_as_percent_of_the_mean_size": 13.8, "mean_absolute_difference_in_changes_between_members_as_percent_of_their_mean_size": 20.1}, "RPBE against r²SCAN": {"on_each_member's_sign": {"agree": 10, "disagree": 0, "too_close_to_tell": 1}, "on_each_pair's_order": {"agree": 50, "disagree": 0, "too_close_to_tell": 5}, "mean_difference": 0.166, "mean_absolute_difference_as_percent_of_the_mean_size": 13.1, "mean_absolute_difference_in_changes_between_members_as_percent_of_their_mean_size": 11.8}}}, {"quantity": "change in the ideal work of separation, in eV for each guest, when the interface is parted into two free faces, with the guest on the face of the other material", "methods_and_checks": ["r²SCAN relaxations, from a learned potential's search, with the other methods as single points on those structures, scaled to their own lattices. They're at 0 K, with one guest in a small periodic cell. A guest is kept to its named sort of site, in the bulk too, though it may prefer another. In our tests on 6 cases at interfaces, twice the area moved the lowest segregation energy by 0.04 eV on average (8% of the mean size, and at most 0.11 eV), and the change in the work of separation by 0.07 eV on average (8% of the mean size, and at most 0.18 eV). Harder searches on other potentials found a form over 0.05 eV lower, in the bulk or at the interface, in none of 20 random cases, and on the faces in 4 of 20. None of those tests had a compound wire or SiO2. This sort missed its lab check, of the sign of a guest's effect on adhesion. With the guest in the lowest form that counted on either face, r²SCAN (in some cases r²SCAN+rVV10) had the right sign in 12 of 13 cases where it lowers a measured adhesion, and in 6 of 11 where it raises one (3 of 11 before we found values on oxides' faces unsound, and stopped counting them). With the guest kept on the wire's face those were 9 of 13 and 9 of 11. Most of the measurements are loose, and a bare face can be far more reactive than a real one."], "members": [{"member": "Si in place of Ru", "note": "A form at the interface that relaxed about 0.5 eV lower isn't counted, since in it the guest or a host's atom moved to the other element's site. In r²SCAN, on the faces, the cell without the guest is magnetic, which may be an artefact. The clean RuAl parts more easily within itself, so this isn't where the joint would break, and its own atoms may also gain by staying on the other face.", "r²SCAN": -0.68, "PBEsol": -0.4, "RPBE": -0.61}, {"member": "P in place of Ru", "note": "A form at the interface that relaxed about 0.5 eV lower isn't counted, since in it the guest or a host's atom moved to the other element's site. In r²SCAN, on the faces, the program questioned a state or an energy (lower_state_not_reached). In r²SCAN, on the faces, the cell without the guest is magnetic, which may be an artefact. The clean RuAl parts more easily within itself, so this isn't where the joint would break, and its own atoms may also gain by staying on the other face.", "r²SCAN": -2.25, "PBEsol": -1.85, "RPBE": -2.05}, {"member": "S in place of Ru", "note": "In r²SCAN, on the faces, the cell without the guest is magnetic, which may be an artefact. The clean RuAl parts more easily within itself, so this isn't where the joint would break, and its own atoms may also gain by staying on the other face.", "r²SCAN": -3.65, "PBEsol": -3.28, "RPBE": -3.44}, {"member": "Cl in place of Ru", "note": "In r²SCAN, on the faces, the cell without the guest is magnetic, which may be an artefact. The clean RuAl parts more easily within itself, so this isn't where the joint would break, and its own atoms may also gain by staying on the other face.", "r²SCAN": -5.39, "PBEsol": -4.88, "RPBE": -5.02}, {"member": "Mo in place of Ru", "note": "In r²SCAN, on the faces, the program questioned a state or an energy (lower_state_not_reached). In r²SCAN, on the faces, the cell without the guest is magnetic, which may be an artefact. In r²SCAN, on the faces, the program questioned a state or an energy (lower_energy_magnetic_state). The clean RuAl parts more easily within itself, so this isn't where the joint would break, and its own atoms may also gain by staying on the other face.", "r²SCAN": 0.34, "PBEsol": 0.7, "RPBE": 0.31}, {"member": "W in place of Ru", "note": "In r²SCAN, on the faces, the cell without the guest is magnetic, which may be an artefact. The clean RuAl parts more easily within itself, so this isn't where the joint would break, and its own atoms may also gain by staying on the other face.", "r²SCAN": 0.89, "PBEsol": 1.18, "RPBE": 0.78}], "agreement": {"margin": 0.05, "all methods": {"on_each_member's_sign": {"agree": 6, "disagree": 0}, "on_each_pair's_order": {"agree": 15, "disagree": 0}}, "PBEsol against r²SCAN": {"on_each_member's_sign": {"agree": 6, "disagree": 0}, "on_each_pair's_order": {"agree": 15, "disagree": 0}, "mean_difference": 0.368, "mean_absolute_difference_as_percent_of_the_mean_size": 16.7, "mean_absolute_difference_in_changes_between_members_as_percent_of_their_mean_size": 3.3}, "RPBE against r²SCAN": {"on_each_member's_sign": {"agree": 6, "disagree": 0}, "on_each_pair's_order": {"agree": 15, "disagree": 0}, "mean_difference": 0.118, "mean_absolute_difference_as_percent_of_the_mean_size": 7.5, "mean_absolute_difference_in_changes_between_members_as_percent_of_their_mean_size": 7.2}}}]}